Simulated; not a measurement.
{"reaction": "[CuBr(H₂O)₃] + Br⁻ ⇌ [CuBr₂]⁻ + 3 H₂O", "what": "Binding of Br⁻, to give Cu(I) with 2 × bromide, at a net charge of −1", "ligand": {"name": "bromide", "as_a_neutral_molecule": "HBr", "SMILES_without_its_movable_protons,_and_with_its_donors_numbered": "[Br-:1]"}, "about": "An equilibrium in water at 25 °C and infinite dilution, of the sort that decides what wet etches, cleans and polishes dissolve and keep in solution. A complex here has one central atom, and is given in its lowest form found, with whatever number of bound waters that has. Ions and ligands are crossed to fill series, so many of these species would really precipitate, polymerise or react further, or form too slowly to be seen, and none of that is considered.", "series": ["Binding of Br⁻, to give M(I) with 2 × bromide, at a net charge of −1", "Binding of L, with a charge of −1, to give Cu(I) with 2 × L, at a net charge of −1", "Binding of Br⁻, to give Cu(I) with n × bromide, at a net charge of +1 − n"], "method": {"solvent": "There are two models of the water, both inside a continuum. The fuller one gives each solute 12 explicit outer waters, beyond any that are bound to its centre. The other has no outer waters. The continuum has no hydrogen bonds, and hydrates small or highly charged ions too weakly, so without outer waters a reaction that neutralises charge is often too favourable by many powers of ten.", "structures": "The learned potential OrbMol-v2, with a cheap continuum and corrections from DFT, searched the number of bound waters, the donors, the protons' places, the shape and the conformation. The lowest forms were then relaxed in B3LYP-D4 by PySCF, in C-PCM water with SMD's radii, with def2-SVP on H to F, def2-TZVP on heavier atoms (less the main groups' f functions), and diffuse functions on N, chalcogens and halogens. They were ranked by their free energy in ωB97M-V, the main method, less 8 kJ/mol for each bound water, which is our estimate of its gain from outer waters. The lowest was given outer waters, as were any close second and any likely form with one or two more bound waters, which may last only among outer ones. The lowest of those was then taken, by that method and the potential's vibrations, or by DFT's own where those were in doubt. It's used in every method. The model with no outer waters uses the form from which that cluster was begun, which needn't be its own lowest. Except under its clusters, a species is described below as it is with no outer waters.", "outer_waters": "The learned potential searched about 250 arrangements of the outer waters on that form, and B3LYP-D4 relaxed the whole of the likeliest cluster in which the solute keeps its protons and ligands. Its vibrations are from one-sided differences of DFT's forces, less the potential's estimate of their anharmonic error. A solute X has the chemical potential of X(H₂O)₁₂, less that of (H₂O)₁₂ at a twelfth of the liquid's concentration. One minimum so stands for the liquid's many arrangements. Bound waters may come off as it relaxes, which leaves more than 12 outer ones, and those further ones are subtracted at water's own chemical potential. The solute's conformation isn't searched again among the waters, so it may keep an inner hydrogen bond that they would really open. A free ligand, or an ion with only water's ligands, usually has the mean of two or three independent searches. Any CCSD(T) value with outer waters is ωB97M-V's, plus what CCSD(T) changes in the reaction without them, in which each proton is for this counted as H₃O⁺ less H₂O. There is none if a species has another form among the waters.", "free_energies": "All methods share the terms for nuclear motion: a rigid rotor with B3LYP-D4's unscaled harmonic vibrations, from differences of its forces, with Grimme's free-rotor entropy for modes under about 100 cm⁻¹. Small imaginary wavenumbers, which waters' nearly free turns often give, count as real. The terms include the spin's multiplicity and the symmetry number, which for a complex and its clusters is that of its donors on the nearest ideal polyhedron, halved if it's chiral and its ligand isn't. A linear complex has the whole molecule's, if that is larger. Other forms, conformers and orbital degeneracy aren't counted. Solutes are at 1 mol/L, and water is the pure liquid.", "energies": "Final energies are single points by PySCF, in the def2-TZVPD basis with density fitting, in SMD's continuum of water at 25 °C, with SMD18's radii for Br and I and at least 2 Å for each metal. Elements past Kr have def2's scalar-relativistic core potentials, and there is no other relativity, no spin–orbit coupling and no counterpoise correction. The second continuum is C-PCM, with 1.2 times the van der Waals radii (1.32 Å for H, and at least 2.4 Å for metals) and no surface tensions. The values in a vacuum are on the same structures. There most ions with two or more negative charges don't bind their last electrons, which only the basis holds in. CCSD(T) is a composite estimate of its basis limit in a vacuum, with ωB97M-V's solvation energy added: Hartree–Fock in quadruple zeta, MP2's correlation extrapolated from triple and quadruple zeta (both by PySCF), and Psi4's DLPNO-CCSD(T) less its local MP2 in triple zeta, with its normal cut-offs, but for a tight one on pairs and looser ones on triples. The bases are jun-cc-pV(n+d)Z for H, B to F and Al to Cl, cc-pwCVnZ for the d block, and aug-cc-pwCVnZ less its highest diffuse shell for the heavier p block, with core potentials from Cu on. The d block's outer cores and the heavier p block's d shells are correlated, and other cores are frozen. On 14 small reactions of ours, the local approximation was 0.014 eV (0.6% of their mean size) from canonical CCSD(T) on average, and at most 0.04 eV (3%), and bound every complex a little too weakly.", "water": "With outer waters, a water molecule's chemical potential is the step from (H₂O)₁₂ to (H₂O)₁₃, by the means of about 16 searches of each. Without them, it's that of one molecule in the continuum, at 55.34 mol/L.", "properties": "Charges, spins and Wiberg's bond orders are of ωB97M-V's orbitals in SMD, in intrinsic atomic orbitals that are built on the free atoms' Hartree–Fock orbitals. The frontier levels are that calculation's too, where the lowest empty one is often a diffuse state, and the dipole is about the centre of mass.", "tests": "Of 464 species that were searched again with twice the starts, 13 came out over 14 kJ/mol lower with outer waters, which is 2.5 powers of ten in a constant, and 13 as much higher. The largest fall was 25 kJ/mol. Of 925 searches of outer waters on ions that had several, 1 ended over 25 kJ/mol above their middle one, or the lower of two. Such a stray is left out, but wouldn't be noticed in a complex with a ligand, which nearly always has only one. In 189 reactions with no outer waters, ωB97M-V/def2-QZVPPD was 2.9 kJ/mol from the main method on average (4.2% of their free energies' mean size). In 189 reactions with no outer waters, ωB97M-V by Psi4 was 0.9 kJ/mol from the main method on average (1.3% of their free energies' mean size).", "runs": "The runs below include those on rival forms, whose warnings needn't apply to the forms that are used."}, "results": [{"model": "with 12 outer waters", "equation": "[CuBr(H₂O)₃] + Br⁻ ⇌ [CuBr₂]⁻ + 3 H₂O", "known_error": "Against 553 binding constants that were measured, or follow from measured constants, ωB97M-V's values with 12 outer waters were 2.5 powers of ten off on average (50% of their mean size), with a mean error of +1.8. The other methods' average misses were: PBE0-D3(BJ) 3.3, r²SCAN-D4 2.9, CCSD(T) 2.5 (on 131). Between like-charged cases that differ only in the ion or the ligand, the 2741 changes were off by 67% of their measured mean size, and 92% of the 1754 of a power of ten or more had the right sign. Within one oxidation state, the 2708 changes were off by 67% of their measured mean size, and 92% of the 1736 of a power of ten or more had the right sign. The check of ωB97M-V, whose marks were 2 powers of ten, 50% and 85%, was missed. For the 270 with a ligand that we class, like this one, as binding by one donor, the mean error was +0.3, with a standard deviation of 1.9. For the 16 with this case's charges, the mean error was −0.1, with a standard deviation of 2.0. For the 5 with this ion, the mean error was −1.1, with a standard deviation of 1.3. For the 9 with this ligand, the mean error was −0.7, with a standard deviation of 1.3.", "scatter": "Independent searches of one solute's outer waters scatter by about 6 kJ/mol, which here is a standard deviation of about 1.5 in the value.", "log₁₀ K of binding": {"ωB97M-V": 2.3, "PBE0-D3(BJ)": 4.7, "r²SCAN-D4": 2.9, "CCSD(T)": 6.0}, "agreement": "The 4 methods agree in sign, and span 3.7, or 161% of ωB97M-V's value. They share the structures and the model of the water, whose errors aren't in that spread."}, {"model": "with no outer waters", "equation": "[CuBr(H₂O)₃] + Br⁻ ⇌ [CuBr₂]⁻ + 3 H₂O", "known_error": "Against 553 binding constants that were measured, or follow from measured constants, ωB97M-V's values with no outer waters were 9.3 powers of ten off on average (185% of their mean size), with a mean error of +9.3. The other methods' average misses were: PBE0-D3(BJ) 10.0, r²SCAN-D4 10.1, LC-ωPBE-D3(BJ) 10.4, CCSD(T) 9.1 (on 188). Between like-charged cases that differ only in the ion or the ligand, the 2741 changes were off by 121% of their measured mean size, and 93% of the 1754 of a power of ten or more had the right sign. Within one oxidation state, the 2708 changes were off by 120% of their measured mean size, and 93% of the 1736 of a power of ten or more had the right sign. The check of ωB97M-V, whose marks were 2 powers of ten, 50% and 85%, was missed. For the 270 with a ligand that we class, like this one, as binding by one donor, the mean error was +6.9, with a standard deviation of 5.1. For the 16 with this case's charges, the mean error was +8.7, with a standard deviation of 4.2. For the 5 with this ion, the mean error was +1.9, with a standard deviation of 2.8. For the 9 with this ligand, the mean error was +8.0, with a standard deviation of 1.6.", "log₁₀ K of binding": {"ωB97M-V": 12.2, "PBE0-D3(BJ)": 13.7, "r²SCAN-D4": 12.5, "LC-ωPBE-D3(BJ)": 14.1, "CCSD(T)": 15.9}, "agreement": "The 5 methods agree in sign, and span 3.7, or 30% of ωB97M-V's value. They share the structures and the model of the water, whose errors aren't in that spread.", "in_another_continuum": {"ωB97M-V in C-PCM": 8.2}}], "free_energy's_parts_kJ_per_mol": {"ωB97M-V energy in a vacuum": -134.3, "ωB97M-V SMD solvation": 103.6, "B3LYP-D4 nuclear motion, with spin and symmetry": -39.3, "total with no outer waters": -69.9, "ωB97M-V change to the model with outer waters": 56.6, "total with 12 outer waters": -13.3}, "species": [{"species": "[CuBr(H₂O)₃]", "spin": "singlet", "coordination_number": 4, "shape": "distorted tetrahedral", "bonds_to_the_centre": [{"donor": "Br", "B3LYP-D4_lengths_Å": [2.358], "ωB97M-V_bond_orders": [0.34]}, {"donor": "H₂O", "B3LYP-D4_lengths_Å": [2.218, 2.238, 2.244], "ωB97M-V_bond_orders": [0.08, 0.08, 0.08]}], "ωB97M-V_charges_e": {"Cu": 0.65, "Br": -0.8, "H₂O, on average": 0.05}, "most_positive_proton": {"on": "O", "ωB97M-V_charge_e": 0.425, "B3LYP-D4_bond_length_Å": 0.97}, "ωB97M-V_levels_eV": {"highest filled": -8.191, "lowest empty": 0.499}, "ωB97M-V_dipole_D": 12.56, "ωB97M-V_SMD_solvation_energy_kJ_per_mol": -135.4, "CCSD_T1_diagnostic": 0.0125, "B3LYP-D4_zero_point_energy_kJ_per_mol": 185.7, "symmetry_number": 3, "searched": {"relaxations by the learned potential": 132, "constitutions ranked by DFT": 4, "forms that DFT began to relax": 6}, "other_forms": [{"form": "[CuBr(H₂O)₂]", "spin": "singlet", "shape": "T-shaped", "donors": {"Br": 1, "H₂O": 2}, "free_energy_above_it_with_no_outer_waters_kJ_per_mol": {"ωB97M-V": -11.1, "PBE0-D3(BJ)": -12.5, "r²SCAN-D4": -10.0, "LC-ωPBE-D3(BJ)": -14.0}}, {"form": "[CuBr(H₂O)]", "spin": "singlet", "shape": "linear", "donors": {"Br": 1, "H₂O": 1}, "free_energy_above_it_with_no_outer_waters_kJ_per_mol": {"ωB97M-V": -15.2, "PBE0-D3(BJ)": -18.1, "r²SCAN-D4": -11.6, "LC-ωPBE-D3(BJ)": -20.7}}], "forms_compared_with_outer_waters": {"about": "Each is from its own search, and as DFT left it. Their free energies are by ωB97M-V and the learned potential's vibrations, and are unsure by about 10 kJ/mol. ", "forms": [{"form": "[CuBr(H₂O)₃]", "spin": "singlet", "shape": "tetrahedral", "donors": {"Br": 1, "H₂O": 3}, "free_energy_kJ_per_mol": 0}, {"form": "[CuBr(H₂O)₂]", "spin": "singlet", "shape": "T-shaped", "donors": {"Br": 1, "H₂O": 2}, "free_energy_kJ_per_mol": 2}]}, "its_clusters_with_outer_waters": [{"hydrogen_bonds_given_to_the_outer_waters": 6, "hydrogen_bonds_taken_from_them": 6, "ωB97M-V_charge_on_them_e": 0.07, "B3LYP-D4_bonds_to_the_centre_Å": {"Br": [2.402], "H₂O": [2.112, 2.265, 2.292]}, "ωB97M-V_chemical_potential_less_that_with_no_outer_waters_kJ_per_mol": -1.7}]}, {"species": "Br⁻", "spin": "singlet", "ωB97M-V_most_negative_donor's_charge_e": -1.0, "ωB97M-V_levels_eV": {"highest filled": -8.432, "lowest empty": 1.622}, "ωB97M-V_dipole_D": 0.0, "ωB97M-V_SMD_solvation_energy_kJ_per_mol": -253.0, "CCSD_T1_diagnostic": 0.0053, "B3LYP-D4_zero_point_energy_kJ_per_mol": 0.0, "symmetry_number": 1, "its_clusters_with_outer_waters": [{"hydrogen_bonds_given_to_the_outer_waters": 0, "hydrogen_bonds_taken_from_them": 4, "ωB97M-V_charge_on_them_e": -0.25, "ωB97M-V_chemical_potential_less_that_with_no_outer_waters_kJ_per_mol": -22.8}, {"hydrogen_bonds_given_to_the_outer_waters": 0, "hydrogen_bonds_taken_from_them": 5, "ωB97M-V_charge_on_them_e": -0.27, "ωB97M-V_chemical_potential_less_that_with_no_outer_waters_kJ_per_mol": -19.4}, {"hydrogen_bonds_given_to_the_outer_waters": 0, "hydrogen_bonds_taken_from_them": 4, "ωB97M-V_charge_on_them_e": -0.24, "ωB97M-V_chemical_potential_less_that_with_no_outer_waters_kJ_per_mol": -23.0}]}, {"species": "[CuBr₂]⁻", "spin": "singlet", "coordination_number": 2, "shape": "linear", "bonds_to_the_centre": [{"donor": "Br", "B3LYP-D4_lengths_Å": [2.298, 2.298], "ωB97M-V_bond_orders": [0.35, 0.35]}], "ωB97M-V_charges_e": {"Cu": 0.55, "Br, on average": -0.78}, "ωB97M-V_levels_eV": {"highest filled": -8.756, "lowest empty": 0.676}, "ωB97M-V_dipole_D": 0.01, "ωB97M-V_SMD_solvation_energy_kJ_per_mol": -192.4, "CCSD_T1_diagnostic": 0.0138, "B3LYP-D4_zero_point_energy_kJ_per_mol": 3.8, "B3LYP-D4_symmetric_stretch_of_the_bonds_to_the_centre_cm⁻¹": 172, "symmetry_number": 2, "searched": {"relaxations by the learned potential": 132, "constitutions ranked by DFT": 5, "forms that DFT began to relax": 6}, "B3LYP-D4_harmonic_wavenumbers_cm⁻¹": "75 76 172 310", "B3LYP-D4_atoms_Å": "Cu 0.000 0.000 0.000; Br -1.777 1.151 -0.892; Br 1.783 -1.144 0.888", "forms_compared_with_outer_waters": {"about": "Each is from its own search, and as DFT left it. Their free energies are by ωB97M-V and the learned potential's vibrations, and are unsure by about 10 kJ/mol. ", "forms": [{"form": "[CuBr₂]⁻", "spin": "singlet", "shape": "linear", "donors": {"Br": 2}, "free_energy_kJ_per_mol": 0}, {"form": "[CuBr₂(H₂O)]⁻", "spin": "singlet", "shape": "trigonal planar", "donors": {"Br": 2, "H₂O": 1}, "free_energy_kJ_per_mol": 2}]}, "its_clusters_with_outer_waters": [{"hydrogen_bonds_given_to_the_outer_waters": 0, "hydrogen_bonds_taken_from_them": 5, "ωB97M-V_charge_on_them_e": -0.2, "B3LYP-D4_bonds_to_the_centre_Å": {"Br": [2.302, 2.308]}, "ωB97M-V_chemical_potential_less_that_with_no_outer_waters_kJ_per_mol": 6.1}], "the_first_cluster's_B3LYP-D4_atoms_Å": "Cu 0.000 0.000 0.000; Br -0.446 -0.128 -2.255; Br 0.404 0.197 2.264; O 2.789 -0.879 -3.241; H 3.229 -1.241 -2.433; H 1.868 -0.712 -2.966; O 0.086 3.550 0.995; H 0.310 3.393 0.047; H 0.069 2.659 1.387; O 1.845 3.394 -4.255; H 1.194 3.038 -4.879; H 1.405 3.344 -3.375; O 0.874 3.032 -1.636; H 0.418 2.190 -1.823; H 1.788 2.756 -1.354; O 3.548 0.224 0.756; H 4.163 0.594 1.442; H 2.687 0.141 1.206; O 4.018 -1.846 -0.969; H 4.973 -1.945 -1.097; H 3.921 -1.126 -0.299; O 5.075 1.398 2.682; H 4.294 1.817 3.130; H 5.565 2.137 2.290; O 3.919 1.624 -3.564; H 3.208 2.205 -3.920; H 3.513 0.724 -3.514; O 3.402 2.345 -0.978; H 3.439 1.545 -0.400; H 3.708 2.062 -1.878; O 2.795 2.413 3.785; H 2.620 3.239 3.257; H 2.131 1.780 3.461; O 2.332 4.610 2.251; H 1.540 4.291 1.757; H 3.074 4.571 1.603; O 4.440 4.409 0.445; H 5.220 4.076 0.912; H 4.135 3.651 -0.116"}], "run_times": ["a search by a learned potential (OrbMol-v2, with a cheap continuum), with single points and forces by B3LYP-D4 in C-PCM water in PySCF, 2 runs (9 to 11 atoms): 80 to 99 s each on 8 vCPUs (AMD EPYC).", "relaxation of the likeliest forms by B3LYP-D4 in C-PCM water, in PySCF, 2 runs (3 to 11 atoms): 17 to 305 s each on 4 vCPUs (AMD EPYC).", "a search by a learned potential (OrbMol-v2, with a cheap continuum), with single points by B3LYP-D4 in C-PCM water in PySCF (3 atoms): 18 s on 8 vCPUs (AMD EPYC).", "vibrations by B3LYP-D4 in C-PCM water, in PySCF, 5 runs (3 to 11 atoms): 5 to 298 s each on 4 vCPUs (AMD EPYC).", "def2-TZVPD single points in PySCF, in four functionals in SMD water, and in ωB97M-V also in C-PCM and a vacuum, 7 runs (1 to 11 atoms): 11 to 216 s each on 4 vCPUs (AMD EPYC, Intel Xeon).", "a search of outer waters by a learned potential (OrbMol-v2, with a cheap continuum), 7 runs (37 to 47 atoms): 343 to 982 s each on 32 vCPUs (AMD EPYC, Intel Xeon).", "relaxation with outer waters by B3LYP-D4 in C-PCM water, in PySCF, 7 runs (37 to 47 atoms): 309 to 973 s each on 16 vCPUs (AMD EPYC, Intel Xeon).", "def2-TZVPD single points in PySCF, in three functionals in SMD water, 4 runs (39 to 47 atoms): 568 to 755 s each on 16 vCPUs (AMD EPYC).", "vibrations with outer waters by B3LYP-D4 in C-PCM water, in PySCF, 6 runs (37 to 47 atoms): 790 to 1,550 s each on 32 vCPUs (AMD EPYC, Intel Xeon).", "single point by B3LYP-D4 in C-PCM water, in PySCF (1 atoms): 13 s on 4 vCPUs (AMD EPYC).", "def2-TZVPD single points in PySCF, in three functionals in SMD water, 3 runs (37 atoms): 606 to 923 s each on 8 vCPUs (AMD EPYC).", "relaxation of the likeliest forms by B3LYP-D4 in C-PCM water, in PySCF (9 atoms): 183 s on 8 vCPUs (AMD EPYC).", "a search for forms with more bound waters by a learned potential (OrbMol-v2, with a cheap continuum), with single points by B3LYP-D4 in C-PCM water in PySCF (9 atoms): 29 s on 8 vCPUs (Intel Xeon)."]}